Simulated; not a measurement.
{"material": "amorphous SiO₂/largely crystalline HfO₂ with an oxide layer of 75% Gd and 25% Sr", "family": "dipole layers between amorphous silica and largely crystalline hafnia", "design": {"dopant": "Sr", "codopant": "Gd", "share": 75}, "added_cations_1e14_per_cm2": {"Gd": 5.44, "Sr": 1.81}, "method": "Learned potentials made this structure. NEP89 quenched the two films, and PET-MAD relaxed them, and then, with every mass set to 25 u, melted the middle of the stack at 5000 K, held it at 3200 K for 4.5 ps, cooled it to 1400 K in 9 ps and then to 100 K, and relaxed it. r²SCAN in VASP at 420 eV (PAW, Γ point, dipole correction) then relaxed it for up to 12 steps, towards 0.12 eV/Å. Atoms tagged 0 stayed where the potentials put them, and those tagged 2 moved as one body. A threshold shift is the vacuum step of a blank, which is the same stack with a layer of HfO₂, less this stack's. The learned potential is poor for open 4f shells, so it melted Y in place of Gd, and only the DFT relaxation tells the two apart. There Gd is trivalent, with its 4f electrons held in the core, so their levels are left out of the gap. Our DFT code has no PAW file of Eu, Gd or Yb with 4f in the core, so VASP calculated these cells. The undoped ones are our DFT code's.", "check_against_measurements": "This method missed its check: for six elements, differences between mean shifts were 0.32 V off, where 0.25 was allowed and predicting no change gives 0.44. That supports a large change's direction, and not its size. The other quantities are unchecked. Measured with Gd alone, in other stacks: about −0.35 V from a cap of unknown dose, though +0.11 V without the gate's silicon overlayer (Caraveo-Frescas et al., Applied Physics Letters, 2012). Measured with Sr alone, in other stacks: the most negative of five caps of unknown dose (Kirsch et al., Applied Physics Letters, 2008), whose shifts were 0.25 to 0.6 V in size (Sivasubramani et al., VLSI Symposium 2007).", "limits": "There is no silicon channel, gate metal or fixed charge, and the layer was put at the interface by hand. The potentials have no explicit long-range electrostatics. PET-MAD's energies favour large dipoles more than r²SCAN's do, so it probably exaggerates differences between layers. The slab's free faces can set its gap. The melt's height is fixed by an assumed volume for each oxide, which the added thickness mostly repeats.", "note": "This is one small glass. Its step scatters from glass to glass by 0.6 to 1.2 V, depending on the layer, so only the mean of many is a prediction. A state's shares are of its weight inside VASP's PAW spheres, and another division would give other shares.", "zero_of_the_shifts": "The blank only adds HfO₂ to HfO₂, which should shift nothing, yet its vacuum step lies 0.26 ± 0.05 V from that of the stack with no layer, for an unknown cause. So the zero of these shifts is unsure by about that much, and those from the blank were mostly more negative than the measured ones.", "threshold_shift_of_all_cells_V": {"mean": -0.618, "standard_error": 0.074, "cells": 128, "mean_from_the_stack_with_no_layer": -0.353}, "r2SCAN": {"vacuum_step_hafnia_less_silica_eV": 0.598, "slab_gap_eV": 3.552, "highest_filled_state_shares": {"O": 0.95, "Si": 0.0, "Hf": 0.05, "Gd": 0.0, "Sr": 0.0}, "lowest_empty_state_shares": {"O": 0.46, "Si": 0.4, "Hf": 0.02, "Gd": 0.11, "Sr": 0.0}, "threshold_shift_V": -2.206, "largest_force_left_eV_per_angstrom": 0.05, "dopants": {"Gd": {"effective_coordination_number": 4.95, "oxygen_bond_angstrom": 2.295, "share_of_its_oxygens_on_Si": 0.58, "share_of_its_oxygens_on_Hf": 0.54}, "Sr": {"effective_coordination_number": 4.86, "oxygen_bond_angstrom": 2.57, "share_of_its_oxygens_on_Si": 0.09, "share_of_its_oxygens_on_Hf": 0.91}}, "Si_O_Si_bridges": 41, "oxygens_on_one_Si": 14, "O_O_bonds": 0}, "structure_from_the_learned_potentials": {"cell_angstrom": [10.5, 10.5, 29.0], "elements": "O O O Si O Si O Si O O O Si Si O Si O Si O O Si O O O Si Si O O O Si Si O Si O Si O Si O Si O Si O O Si O Si O O O O Si O O O O O O O O O O Si O Si O Si O O O O O Si O Hf Hf O Hf O O O O O O Hf O Hf Hf O Hf O Hf O O O O O Hf Hf Hf O O Hf O Hf O O O O Hf Hf O O O Hf O O O Hf O O Hf O O O Hf O O O O O O Hf O Hf O O O Hf O O Hf O O Hf O Gd O O O O O Gd O O O Gd Gd O Sr Gd Sr Gd O O", "tags": "1110100110100011111010010000001110010101011001001011010100111100100011102221121221221211112211121112121211212121221211222122212121112122121212211111111111111111111", "positions_angstrom": [[2.692, 5.887, 9.913], [4.641, 2.445, 13.198], [4.688, 0.183, 9.752], [3.048, 6.274, 8.388], [5.803, 5.792, 9.751], [3.704, 4.766, 5.922], [3.866, 1.414, 7.433], [5.338, 9.561, 10.75], [2.378, 0.297, 12.369], [5.513, 8.206, 5.308], [5.85, 8.785, 16.491], [8.765, 9.824, 6.24], [5.03, 0.634, 8.249], [2.208, 0.648, 5.484], [2.446, 9.487, 11.444], [9.127, 0.565, 12.313], [5.626, 7.182, 8.931], [9.051, 1.245, 14.98], [8.353, 1.538, 9.809], [8.962, 6.721, 6.431], [7.786, 9.293, 14.69], [8.94, 5.704, 7.711], [10.147, 10.12, 5.396], [0.721, 7.028, 12.896], [7.987, 1.631, 8.227], [7.657, 6.452, 5.461], [0.04, 3.918, 8.868], [5.44, 9.821, 7.358], [5.764, 9.775, 5.751], [8.961, 4.293, 8.508], [4.009, 8.956, 11.546], [8.716, 1.723, 13.456], [1.315, 1.542, 8.862], [3.611, 1.467, 5.832], [2.461, 5.691, 5.319], [6.557, 8.294, 15.145], [8.666, 0.412, 7.43], [6.052, 3.143, 12.974], [1.766, 6.825, 7.566], [1.036, 10.428, 8.988], [6.324, 6.992, 7.505], [8.135, 4.516, 9.87], [2.248, 5.082, 11.234], [6.371, 1.542, 8.3], [6.106, 6.777, 5.899], [6.503, 4.32, 13.998], [8.414, 3.063, 7.578], [5.112, 5.533, 5.496], [2.104, 9.615, 9.882], [1.471, 6.856, 5.957], [6.122, 8.382, 9.891], [10.186, 10.246, 9.923], [4.819, 0.511, 5.156], [9.625, 7.28, 13.023], [8.879, 8.308, 6.836], [3.136, 4.698, 12.487], [3.632, 4.993, 7.543], [3.628, 3.132, 5.51], [1.646, 8.305, 12.298], [0.025, 2.182, 10.987], [9.492, 0.95, 10.772], [5.551, 8.236, 13.87], [1.202, 9.896, 5.902], [1.726, 8.403, 5.423], [6.876, 5.099, 10.746], [1.096, 9.805, 7.507], [4.09, 7.516, 8.586], [7.354, 10.024, 5.424], [6.252, 3.791, 11.472], [2.021, 3.529, 10.612], [0.846, 2.828, 9.742], [10.402, 6.494, 5.69], [4.272, 9.442, 23.41], [9.529, 9.437, 23.422], [5.419, 0.688, 23.844], [1.032, 9.265, 19.57], [8.814, 5.756, 18.693], [0.492, 2.436, 22.026], [4.565, 0.4, 17.938], [5.744, 5.94, 22.025], [5.415, 4.191, 23.84], [1.923, 9.056, 17.798], [4.268, 5.938, 23.41], [8.275, 2.437, 21.839], [3.16, 1.675, 16.421], [1.61, 0.688, 22.308], [4.68, 5.012, 19.38], [8.427, 6.101, 16.749], [1.089, 9.144, 15.214], [6.557, 5.866, 19.416], [0.495, 9.438, 22.027], [8.27, 5.94, 21.839], [1.573, 0.644, 20.112], [6.999, 4.058, 20.206], [4.2, 7.654, 18.88], [1.605, 7.687, 22.304], [1.359, 7.46, 16.211], [3.067, 6.133, 19.612], [6.989, 7.768, 20.067], [2.979, 0.693, 23.783], [0.616, 1.929, 18.817], [0.172, 7.683, 23.838], [0.203, 5.046, 18.898], [5.414, 7.689, 23.841], [9.804, 7.522, 16.531], [6.915, 0.711, 20.19], [8.233, 0.689, 23.801], [4.028, 8.973, 17.45], [4.269, 2.438, 23.412], [3.41, 7.62, 15.933], [3.018, 5.935, 21.821], [7.317, 6.802, 15.09], [1.606, 4.186, 22.305], [3.024, 9.449, 21.823], [3.694, 10.442, 15.557], [5.75, 9.441, 22.031], [8.093, 2.345, 19.668], [2.519, 2.268, 18.175], [2.975, 4.19, 23.779], [9.527, 2.434, 23.422], [0.49, 5.936, 22.022], [9.775, 8.599, 19.204], [8.229, 7.689, 23.796], [6.86, 4.189, 22.321], [0.172, 4.185, 23.84], [4.756, 2.693, 16.244], [3.022, 2.436, 21.822], [1.362, 6.596, 14.324], [2.976, 7.69, 23.773], [9.167, 4.644, 15.63], [8.072, 9.535, 19.549], [1.694, 6.158, 17.95], [9.524, 5.935, 23.421], [9.483, 0.763, 19.46], [8.229, 4.188, 23.795], [8.279, 9.446, 21.84], [10.386, 2.82, 15.681], [0.176, 0.686, 23.843], [1.691, 7.568, 20.264], [6.864, 0.69, 22.325], [7.906, 9.979, 17.601], [5.749, 2.439, 22.032], [6.859, 7.69, 22.322], [1.736, 4.507, 20.096], [7.607, 8.41, 12.574], [9.575, 3.125, 13.495], [9.892, 3.326, 19.647], [6.534, 5.876, 17.445], [7.161, 1.955, 13.197], [0.875, 5.809, 11.783], [2.626, 2.523, 12.829], [6.486, 10.004, 11.734], [7.411, 6.185, 11.833], [7.31, 2.382, 17.874], [3.306, 8.956, 14.153], [9.603, 9.808, 16.107], [1.782, 2.561, 14.977], [4.99, 5.118, 15.727], [8.498, 5.199, 13.579], [4.421, 2.401, 19.715], [6.353, 0.895, 16.764], [0.369, 3.759, 17.388], [0.194, 1.205, 16.946]]}, "structure_after_r2SCAN": {"cell_angstrom": [10.5, 10.5, 29.0], "elements": "O O O Si O Si O Si O O O Si Si O Si O Si O O Si O O O Si Si O O O Si Si O Si O Si O Si O Si O Si O O Si O Si O O O O Si O O O O O O O O O O Si O Si O Si O O O O O Si O Hf Hf O Hf O O O O O O Hf O Hf Hf O Hf O Hf O O O O O Hf Hf Hf O O Hf O Hf O O O O Hf Hf O O O Hf O O O Hf O O Hf O O O Hf O O O O O O Hf O Hf O O O Hf O O Hf O O Hf O Gd O O O O O Gd O O O Gd Gd O Sr Gd Sr Gd O O", "tags": "1110100110100011111010010000001110010101011001001011010100111100100011102221121221221211112211121112121211212121221211222122212121112122121212211111111111111111111", "positions_angstrom": [[2.704, 5.882, 9.893], [4.841, 2.391, 13.249], [4.707, 0.193, 9.752], [3.048, 6.274, 8.388], [5.832, 5.824, 9.786], [3.704, 4.766, 5.922], [3.866, 1.414, 7.433], [5.439, 9.594, 10.725], [2.462, 0.295, 12.262], [5.513, 8.206, 5.308], [6.224, 8.71, 16.392], [8.765, 9.824, 6.24], [5.03, 0.634, 8.249], [2.208, 0.648, 5.484], [2.547, 9.451, 11.407], [9.229, 0.539, 12.324], [5.634, 7.191, 8.939], [9.236, 1.226, 15.022], [8.375, 1.509, 9.799], [8.962, 6.721, 6.431], [8.155, 9.256, 14.614], [8.94, 5.704, 7.711], [10.147, 10.12, 5.396], [0.927, 6.976, 12.901], [7.987, 1.631, 8.227], [7.657, 6.452, 5.461], [0.04, 3.918, 8.868], [5.44, 9.821, 7.358], [5.764, 9.775, 5.751], [8.961, 4.293, 8.508], [4.134, 8.951, 11.521], [8.951, 1.726, 13.499], [1.33, 1.522, 8.856], [3.611, 1.467, 5.832], [2.461, 5.691, 5.319], [6.958, 8.222, 15.068], [8.666, 0.412, 7.43], [6.2, 3.193, 13.044], [1.766, 6.825, 7.566], [1.074, 10.405, 9.0], [6.324, 6.992, 7.505], [8.134, 4.504, 9.855], [2.352, 5.018, 11.2], [6.371, 1.542, 8.3], [6.106, 6.777, 5.899], [6.627, 4.396, 14.042], [8.414, 3.063, 7.578], [5.112, 5.533, 5.496], [2.159, 9.568, 9.846], [1.471, 6.856, 5.957], [6.18, 8.421, 9.825], [10.222, 10.227, 9.933], [4.819, 0.511, 5.156], [9.84, 7.248, 13.019], [8.879, 8.308, 6.836], [3.343, 4.63, 12.361], [3.632, 4.993, 7.543], [3.628, 3.132, 5.51], [1.806, 8.232, 12.23], [0.025, 2.197, 10.949], [9.523, 0.944, 10.771], [5.969, 8.178, 13.768], [1.202, 9.896, 5.902], [1.726, 8.403, 5.423], [6.93, 5.138, 10.772], [1.096, 9.805, 7.507], [4.09, 7.516, 8.586], [7.354, 10.024, 5.424], [6.337, 3.842, 11.533], [2.083, 3.499, 10.535], [0.87, 2.824, 9.721], [10.402, 6.494, 5.69], [4.792, 9.396, 23.285], [10.048, 9.391, 23.297], [5.938, 0.643, 23.719], [1.501, 9.223, 19.495], [9.273, 5.705, 18.638], [1.012, 2.391, 21.9], [4.969, 0.357, 17.785], [6.264, 5.895, 21.9], [5.934, 4.146, 23.714], [2.347, 8.997, 17.698], [4.788, 5.893, 23.284], [8.794, 2.391, 21.714], [3.615, 1.601, 16.329], [2.129, 0.643, 22.182], [5.159, 4.984, 19.212], [8.852, 6.054, 16.714], [1.511, 9.08, 15.148], [7.072, 5.824, 19.386], [1.015, 9.393, 21.902], [8.789, 5.895, 21.713], [2.056, 0.599, 19.997], [7.472, 3.993, 20.096], [4.632, 7.616, 18.762], [2.124, 7.642, 22.178], [1.763, 7.41, 16.181], [3.544, 6.084, 19.516], [7.487, 7.734, 19.981], [3.498, 0.648, 23.657], [1.067, 1.888, 18.749], [0.691, 7.638, 23.712], [0.67, 5.008, 18.84], [5.934, 7.644, 23.715], [10.236, 7.454, 16.482], [7.402, 0.672, 20.079], [8.752, 0.644, 23.675], [4.44, 8.936, 17.351], [4.789, 2.393, 23.286], [3.802, 7.528, 15.858], [3.537, 5.89, 21.695], [7.726, 6.751, 15.075], [2.125, 4.141, 22.179], [3.543, 9.404, 21.697], [4.092, 10.369, 15.433], [6.269, 9.396, 21.905], [8.568, 2.299, 19.569], [2.935, 2.211, 18.046], [3.494, 4.144, 23.653], [10.046, 2.389, 23.296], [1.009, 5.89, 21.896], [10.253, 8.589, 19.08], [8.749, 7.644, 23.67], [7.38, 4.144, 22.196], [0.691, 4.14, 23.714], [5.189, 2.644, 16.207], [3.542, 2.391, 21.696], [1.647, 6.552, 14.29], [3.495, 7.645, 23.647], [9.468, 4.566, 15.588], [8.549, 9.495, 19.474], [2.161, 6.086, 17.856], [10.043, 5.889, 23.296], [9.951, 0.723, 19.375], [8.748, 4.142, 23.67], [8.798, 9.401, 21.714], [10.728, 2.783, 15.675], [0.695, 0.64, 23.717], [2.169, 7.517, 20.144], [7.384, 0.644, 22.199], [8.302, 9.892, 17.54], [6.268, 2.393, 21.906], [7.379, 7.644, 22.197], [2.224, 4.45, 19.988], [7.871, 8.479, 12.459], [9.932, 3.04, 13.499], [10.353, 3.293, 19.547], [6.996, 5.9, 17.438], [7.422, 2.099, 13.227], [1.005, 5.71, 11.827], [2.8, 2.476, 12.831], [6.618, 10.076, 11.648], [7.568, 6.227, 11.786], [7.825, 2.343, 17.757], [3.654, 8.843, 14.064], [10.008, 9.754, 16.065], [2.122, 2.491, 14.98], [5.276, 5.114, 15.981], [8.698, 5.165, 13.551], [4.89, 2.367, 19.57], [6.844, 0.867, 16.611], [0.799, 3.761, 17.298], [0.54, 1.186, 16.896]]}, "run_times": ["melt and quench of 2 cells with the learned potential PET-MAD, 64 runs (163 atoms): 2,127 to 6,183 s each on 4 vCPUs (AMD EPYC, Intel Xeon).", "r²SCAN relaxation in VASP, 128 runs (163 atoms): 764 to 6,133 s each on 16 vCPUs (AMD EPYC, Intel Xeon).", "HSE06 single point in VASP, 4 runs (163 atoms): 1,410 to 1,821 s each on 16 vCPUs (AMD EPYC, Intel Xeon)."]}